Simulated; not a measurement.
{"formula": "Cs9Tl4O3", "space_group": "I23", "property": "Bader charges", "method": {"name": "r²SCAN, with Bader's analysis of the density", "program": "our DFT code", "known_error": "In our tests on over 100 crystals, our DFT code's and VASP's mean charges of an element differed by 0.01 e in the median, and by about 0.3 e at most, in perchlorates, where our DFT code's match a calculation with all the electrons."}, "notes": ["A Bader charge is not an oxidation state: in a salt it's usually smaller, and in an alloy it also counts how the atoms share the space.", "Our own script averages the atoms' charges, and gives any maximum of the density on a bond between two like atoms of a non-metal or metalloid to those atoms.", "Electrons between the atoms, as in an electride, count as an atom's unless the density has a maximum there.", "The values leave out spin–orbit coupling.", "The remaining notes are on the crystal's structure and ground state.", "The ground state's band edges weren't searched for again with spin–orbit coupling, so its gap with that may be too wide. The ground state's two gaps alone don't show whether spin–orbit coupling has inverted the bands.", "r²SCAN can give a metal moments that are too large, or that the real one lacks, and can choose the wrong order."], "caution": "The crystal's structure or ground state is in some doubt; see the notes after the results.", "structure": {"cell": {"a": 13.523}, "sites": [["Cs", "12d", 0.365, 0, 0], ["Cs", "24f", 0.0465, 0.2849, 0.3302], ["Tl", "8c", 0.0876, 0.0876, 0.0876], ["Tl", "8c", 0.3644, 0.3644, 0.3644], ["O", "12e", 0.1683, 0.5, 0]], "relaxed_in": "r²SCAN", "starting_structure": "a measured one from the Crystallography Open Database"}, "values": {"mean_charges_e": {"Cs": 0.7, "Tl": -0.49, "O": -1.46}, "mean_basin_volumes_Å3": {"Cs": 41.5, "Tl": 45.5, "O": 21.0}}, "ground_state": {"method": "r²SCAN", "program": "our DFT code", "energy_above_hull_meV_per_atom": 12, "magnetic_order": "ferromagnetic", "kind_of_order_is_decided_in_this_method": false}, "notes_on_the_results": {"notes": ["The remaining notes are on the crystal's structure and ground state.", "The ground state's Fermi level lies about 0.5 eV below a gap of about 0.3 eV, with 4 holes between them for every 32 atoms.", "The moments vanish in a run with spin–orbit coupling, so the magnetic order that is given may exist only without it."]}, "run_times": {"this_property": ["Our DFT code, r²SCAN single point with Bader charges (32 atoms, 5×5×5 k-mesh, spin-polarised): 2.2 min on 16 vCPUs (AMD EPYC)."]}}